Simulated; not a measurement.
{"material": "amorphous Mg₀.₇Hf₀.₃O₁.₁₁N₀.₁₂ on 4H-SiC", "family": "amorphous insulators on GaN and silicon carbide", "design": {"channel": "4H-SiC", "host": "Mg", "guest": "Hf", "share": 0.3, "nitrogen": 0.1}, "what": "one cell of amorphous Mg₀.₇Hf₀.₃O₁.₁₁N₀.₁₂", "formula": "Hf16Mg37N6O60", "method": "Quenched from the melt with the learned potential PET-MAD, which also gave the vibrations, and relaxed with its cell in r²SCAN (our DFT code). The gap with vibrations is from one snapshot, so its difference from the gap at rest is noisy. A gap is at Γ. It passes over one filled level for every 20 anions, and up to as many empty ones that are spread over fewer than ten atoms. The optical permittivity is from r²SCAN in VASP.", "check_against_measurements": {"summary": "Barriers for holes were compared with 18 photoemission values from three groups, mostly of simple oxides on GaN. A change of insulator within one group's values was 0.63 eV off, against 1.03 eV for predicting no change, but among the metal oxides alone it was hardly better than predicting no change. Barriers for electrons failed the same check (1.6 eV off, no better than no change), and oxynitrides, the interface's own dipole and the other properties are unchecked.", "properties": {"barrier for holes": {"bar": "missed, with an error in a change of 0.63 eV, where 0.5 was allowed and predicting no change gives 1.03", "least_change_taken_as_resolved": "0.65 eV"}}, "failed": {"barrier for electrons": "an error in a change of 1.63 eV, against a bar of 0.50 and 1.60 for predicting no change"}}, "known_limit": "Against 12 measured cases on GaN and SiC, ten of this method's conduction edges were within about 0.8 eV, as often high as low. MgO's was about 3 eV too low, and that of an oxide of Al and Ti 1.5 eV too high. So a change in the barrier for electrons between insulators was no better than predicting none.", "caveats": ["By our own rule, a cell is partly crystallised if its cations' strongest Bragg peak is over half a perfect crystal's. Glassy ones have 0.15 to 0.4 of it, and some lie between.", "The hybrid's gaps of these glasses can miss those of real films by about 2 eV either way. Silica's is 9.9 eV against a measured 8.9 (Afanas'ev and Stesmans, 2000), and MgO's barriers on GaN are 2.3 eV for holes and 0.1 for electrons, against a measured 1.2 and 2.8 (Supardan and colleagues, 2019)."], "quench_ps": 14.4, "partly_crystallised": false, "density_g_cm3": 5.734, "optical_permittivity_zz": 3.583, "gap_ev": {"r2scan": 3.741, "hse06": 4.555, "dielectric_dependent_pbe0": 5.533, "dielectric_dependent_pbe0_with_vibrations": 5.049}, "cations": {"Hf": {"anions_around": 5.812, "median_bond_angstrom": 2.093}, "Mg": {"anions_around": 5.054, "median_bond_angstrom": 2.066}}, "largest_force_left_ev_angstrom": 0.027, "structure_from_learned_potential": {"lattice_angstrom": [[11.184, 0.0, 0.0], [0.0, 11.184, 0.0], [0.0, 0.0, 11.184]], "sites_fractional": [["O", 0.9349, 0.1628, 0.7855], ["O", 0.1299, 0.5206, 0.9538], ["O", 0.6432, 0.5046, 0.2582], ["O", 0.9051, 0.3772, 0.1154], ["Hf", 0.4916, 0.5463, 0.4366], ["O", 0.3835, 0.4711, 0.1067], ["Mg", 0.9324, 0.7149, 0.2216], ["O", 0.3486, 0.8726, 0.5584], ["Hf", 0.5411, 0.3872, 0.172], ["N", 0.6424, 0.0084, 0.1645], ["O", 0.8484, 0.6166, 0.0884], ["O", 0.6906, 0.7684, 0.8717], ["Mg", 0.7722, 0.5132, 0.7036], ["O", 0.1244, 0.0138, 0.686], ["Hf", 0.3578, 0.1194, 0.9918], ["O", 0.1918, 0.0133, 0.4083], ["Hf", 0.5524, 0.3461, 0.8858], ["Hf", 0.4146, 0.5277, 0.7222], ["Hf", 0.0853, 0.8734, 0.8133], ["Hf", 0.2405, 0.729, 0.6168], ["Mg", 0.0258, 0.4994, 0.1168], ["Mg", 0.7392, 0.6522, 0.4598], ["Mg", 0.0903, 0.3361, 0.3267], ["Mg", 0.6195, 0.1247, 0.3276], ["O", 0.5659, 0.9573, 0.4482], ["Mg", 0.375, 0.809, 0.9119], ["Mg", 0.6391, 0.8908, 0.0128], ["O", 0.8662, 0.5902, 0.34], ["Hf", 0.963, 0.5103, 0.4727], ["O", 0.0679, 0.013, 0.9345], ["O", 0.2475, 0.0368, 0.1178], ["Mg", 0.8872, 0.0085, 0.9324], ["O", 0.733, 0.2888, 0.9222], ["O", 0.5828, 0.2125, 0.4766], ["Mg", 0.2169, 0.1278, 0.2687], ["O", 0.0482, 0.7802, 0.9627], ["Mg", 0.5632, 0.0857, 0.5979], ["Hf", 0.5294, 0.8044, 0.5609], ["N", 0.4001, 0.846, 0.2868], ["O", 0.5281, 0.93, 0.6987], ["O", 0.0288, 0.4472, 0.6323], ["O", 0.745, 0.0534, 0.6417], ["Mg", 0.8017, 0.4135, 0.262], ["Mg", 0.8664, 0.7254, 0.946], ["N", 0.5674, 0.728, 0.0937], ["O", 0.6456, 0.5015, 0.5199], ["O", 0.9953, 0.1634, 0.5385], ["N", 0.4244, 0.6512, 0.582], ["O", 0.9303, 0.9042, 0.5181], ["O", 0.1781, 0.2616, 0.6835], ["O", 0.3989, 0.1255, 0.312], ["Hf", 0.3757, 0.9712, 0.4021], ["Mg", 0.3525, 0.9785, 0.7055], ["O", 0.2218, 0.2702, 0.4301], ["O", 0.3208, 0.1084, 0.8215], ["O", 0.4437, 0.9593, 0.9811], ["O", 0.1437, 0.7482, 0.4688], ["Mg", 0.3677, 0.9117, 0.1328], ["N", 0.5003, 0.236, 0.0317], ["Mg", 0.9176, 0.1765, 0.3845], ["Mg", 0.8124, 0.4562, 0.986], ["Mg", 0.7017, 0.9049, 0.7531], ["Mg", 0.0608, 0.8926, 0.4049], ["O", 0.6227, 0.4702, 0.0142], ["Mg", 0.1317, 0.1472, 0.8286], ["Mg", 0.3627, 0.2497, 0.7143], ["Hf", 0.2586, 0.402, 0.9923], ["O", 0.194, 0.236, 0.9791], ["O", 0.8735, 0.5555, 0.846], ["O", 0.0026, 0.889, 0.2338], ["O", 0.4481, 0.3847, 0.3292], ["O", 0.265, 0.8351, 0.7778], ["O", 0.9024, 0.8952, 0.775], ["O", 0.7899, 0.3329, 0.6667], ["Mg", 0.7065, 0.6523, 0.1903], ["O", 0.8641, 0.1123, 0.084], ["Mg", 0.0495, 0.5567, 0.7778], ["Mg", 0.4107, 0.2527, 0.4422], ["Mg", 0.159, 0.6752, 0.0362], ["Mg", 0.187, 0.65, 0.3376], ["O", 0.5984, 0.4969, 0.7762], ["O", 0.709, 0.0458, 0.8968], ["Hf", 0.6806, 0.1528, 0.063], ["Mg", 0.9981, 0.2278, 0.1047], ["O", 0.8293, 0.8762, 0.0406], ["Hf", 0.5903, 0.639, 0.9389], ["O", 0.4354, 0.6575, 0.856], ["Hf", 0.1742, 0.1351, 0.5494], ["O", 0.0666, 0.7257, 0.7042], ["O", 0.3502, 0.5975, 0.3206], ["O", 0.5686, 0.2335, 0.7356], ["Hf", 0.8261, 0.9598, 0.2019], ["Mg", 0.2022, 0.4148, 0.5752], ["O", 0.861, 0.6116, 0.5825], ["Mg", 0.7621, 0.9455, 0.4855], ["O", 0.9165, 0.3563, 0.3911], ["N", 0.3756, 0.3872, 0.8471], ["Mg", 0.2963, 0.4443, 0.2643], ["O", 0.048, 0.1782, 0.2627], ["O", 0.3658, 0.1187, 0.5801], ["Mg", 0.9684, 0.2903, 0.6607], ["O", 0.2337, 0.5584, 0.6917], ["Mg", 0.4078, 0.6871, 0.1803], ["O", 0.7928, 0.0632, 0.3558], ["Mg", 0.904, 0.7727, 0.6321], ["O", 0.4045, 0.3969, 0.5816], ["Mg", 0.5845, 0.8482, 0.277], ["O", 0.1337, 0.4944, 0.413], ["Mg", 0.6293, 0.34, 0.581], ["Hf", 0.7549, 0.1858, 0.7719], ["O", 0.2941, 0.7699, 0.0612], ["O", 0.7105, 0.8, 0.5908], ["O", 0.7654, 0.8047, 0.2803], ["Mg", 0.1017, 0.926, 0.0861], ["O", 0.5788, 0.7044, 0.402], ["O", 0.6765, 0.2669, 0.2109], ["O", 0.1617, 0.3876, 0.1708], ["O", 0.0915, 0.6424, 0.1931], ["Mg", 0.9385, 0.0288, 0.6453]]}, "structure_after_r2scan": {"lattice_angstrom": [[10.871, -0.111, 0.19], [-0.111, 11.395, -0.135], [0.19, -0.135, 11.225]], "sites_fractional": [["O", 0.9365, 0.1587, 0.79], ["O", 0.1275, 0.5179, 0.957], ["O", 0.6372, 0.5055, 0.2585], ["O", 0.8999, 0.3782, 0.1186], ["Hf", 0.4963, 0.5466, 0.4258], ["O", 0.3788, 0.4666, 0.105], ["Mg", 0.9351, 0.719, 0.2256], ["O", 0.3447, 0.8683, 0.5535], ["Hf", 0.535, 0.3855, 0.169], ["N", 0.6407, 0.0081, 0.1633], ["O", 0.8527, 0.6183, 0.0946], ["O", 0.6907, 0.7673, 0.8695], ["Mg", 0.78, 0.5071, 0.713], ["O", 0.1275, 0.0107, 0.6831], ["Hf", 0.3552, 0.1196, 0.9861], ["O", 0.1906, 0.0133, 0.4086], ["Hf", 0.5508, 0.3485, 0.8851], ["Hf", 0.4128, 0.5274, 0.7221], ["Hf", 0.0823, 0.871, 0.8107], ["Hf", 0.2385, 0.7245, 0.6148], ["Mg", 0.0196, 0.5045, 0.1245], ["Mg", 0.741, 0.6494, 0.4693], ["Mg", 0.0895, 0.332, 0.3303], ["Mg", 0.6167, 0.1245, 0.3252], ["O", 0.569, 0.9545, 0.4486], ["Mg", 0.3775, 0.8167, 0.9045], ["Mg", 0.6468, 0.89, 0.0117], ["O", 0.8742, 0.5947, 0.3474], ["Hf", 0.964, 0.5092, 0.4758], ["O", 0.0769, 0.0048, 0.935], ["O", 0.2553, 0.0421, 0.1209], ["Mg", 0.8907, 0.0138, 0.9302], ["O", 0.7315, 0.2868, 0.9235], ["O", 0.5879, 0.2128, 0.4777], ["Mg", 0.218, 0.1265, 0.2735], ["O", 0.0503, 0.7718, 0.954], ["Mg", 0.5632, 0.0863, 0.5958], ["Hf", 0.5274, 0.8041, 0.5589], ["N", 0.3991, 0.8502, 0.2838], ["O", 0.5233, 0.9278, 0.6977], ["O", 0.027, 0.446, 0.6318], ["O", 0.7438, 0.0519, 0.6413], ["Mg", 0.794, 0.4079, 0.2674], ["Mg", 0.869, 0.7227, 0.9522], ["N", 0.5686, 0.7299, 0.0934], ["O", 0.6453, 0.4952, 0.5104], ["O", 0.9903, 0.1615, 0.5422], ["N", 0.425, 0.6479, 0.58], ["O", 0.9307, 0.9027, 0.5164], ["O", 0.1725, 0.2606, 0.6855], ["O", 0.4089, 0.123, 0.3173], ["Hf", 0.377, 0.971, 0.4033], ["Mg", 0.3433, 0.9794, 0.7005], ["O", 0.2199, 0.2659, 0.4326], ["O", 0.3169, 0.1107, 0.8178], ["O", 0.4489, 0.9669, 0.9715], ["O", 0.1378, 0.7438, 0.47], ["Mg", 0.3875, 0.9263, 0.1323], ["N", 0.4952, 0.2391, 0.0314], ["Mg", 0.9123, 0.1788, 0.3915], ["Mg", 0.8118, 0.4553, 0.9914], ["Mg", 0.6993, 0.9052, 0.753], ["Mg", 0.0641, 0.8885, 0.4021], ["O", 0.6211, 0.4728, 0.0139], ["Mg", 0.1281, 0.1438, 0.8293], ["Mg", 0.3617, 0.2506, 0.7143], ["Hf", 0.2508, 0.3985, 0.9935], ["O", 0.1793, 0.2346, 0.9821], ["O", 0.8728, 0.5542, 0.8536], ["O", 0.011, 0.8896, 0.229], ["O", 0.4379, 0.3856, 0.328], ["O", 0.2654, 0.8327, 0.7729], ["O", 0.9001, 0.8988, 0.7712], ["O", 0.7923, 0.33, 0.6725], ["Mg", 0.7026, 0.6537, 0.1947], ["O", 0.8667, 0.1162, 0.0824], ["Mg", 0.0511, 0.559, 0.7795], ["Mg", 0.4134, 0.2548, 0.4427], ["Mg", 0.1625, 0.6747, 0.03], ["Mg", 0.1883, 0.6512, 0.3376], ["O", 0.599, 0.4962, 0.7759], ["O", 0.7085, 0.0461, 0.8968], ["Hf", 0.6793, 0.1512, 0.0635], ["Mg", 0.0078, 0.2352, 0.107], ["O", 0.8336, 0.8806, 0.0352], ["Hf", 0.5891, 0.6388, 0.9388], ["O", 0.4309, 0.6575, 0.8605], ["Hf", 0.1726, 0.1336, 0.5505], ["O", 0.0613, 0.7233, 0.7017], ["O", 0.3557, 0.6021, 0.314], ["O", 0.5658, 0.2324, 0.7369], ["Hf", 0.8367, 0.9649, 0.1972], ["Mg", 0.2051, 0.4106, 0.5774], ["O", 0.8593, 0.6088, 0.59], ["Mg", 0.7627, 0.9441, 0.4809], ["O", 0.9112, 0.3576, 0.3944], ["N", 0.3719, 0.3878, 0.8464], ["Mg", 0.2883, 0.4519, 0.2638], ["O", 0.0453, 0.1779, 0.2655], ["O", 0.3668, 0.116, 0.5789], ["Mg", 0.9754, 0.2884, 0.6675], ["O", 0.2299, 0.5589, 0.6964], ["Mg", 0.4008, 0.7006, 0.1777], ["O", 0.7931, 0.0609, 0.3537], ["Mg", 0.9017, 0.7734, 0.6295], ["O", 0.4004, 0.3918, 0.587], ["Mg", 0.5893, 0.8507, 0.2758], ["O", 0.1407, 0.4915, 0.4099], ["Mg", 0.6326, 0.3405, 0.5819], ["Hf", 0.7525, 0.1829, 0.7731], ["O", 0.2867, 0.7915, 0.0587], ["O", 0.7114, 0.7983, 0.59], ["O", 0.7709, 0.8108, 0.2733], ["Mg", 0.1233, 0.9152, 0.0818], ["O", 0.586, 0.7041, 0.3982], ["O", 0.6702, 0.268, 0.211], ["O", 0.1522, 0.3869, 0.1725], ["O", 0.0995, 0.6452, 0.1921], ["Mg", 0.9372, 0.0253, 0.6452]]}, "run_times": ["r²SCAN and HSE06 on the channel's crystal in our DFT code (8 atoms): 8 s on 16 vCPUs (Intel Xeon).", "melt, quench and vibrations of the glass with PET-MAD, 6 runs (119 atoms): 2,319 to 2,494 s each on 4 vCPUs (AMD EPYC).", "r²SCAN relaxation of the glass in our DFT code, 6 runs (119 atoms): 275 to 1,080 s each on 16 vCPUs (Intel Xeon).", "levels of the glass in our DFT code, once with HSE06 and twice with dielectric-dependent PBE0, 6 runs (119 atoms): 755 to 1,123 s each on 16 vCPUs (Intel Xeon).", "melt and quench of the insulator on the channel with PET-MAD, 10 runs (291 atoms): 628 to 1,644 s each on 16 vCPUs (AMD EPYC, Intel Xeon).", "r²SCAN relaxation of the stack in our DFT code, 10 runs (387 atoms): 293 to 510 s each on 16 vCPUs (Intel Xeon)."]}